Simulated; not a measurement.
{"formula": "Rb3Mg2Cl7", "space_group": "I4/mmm", "property": "Bader charges", "method": {"name": "r²SCAN+rVV10, with Bader's analysis of the density", "program": "our DFT code", "known_error": "In our tests on over 100 crystals, our DFT code's and VASP's mean charges of an element differed by 0.01 e in the median, and by about 0.3 e at most, in perchlorates, where our DFT code's match a calculation with all the electrons."}, "notes": ["A Bader charge is not an oxidation state: in a salt it's usually smaller, and in an alloy it also counts how the atoms share the space.", "Our own script averages the atoms' charges, and gives any maximum of the density on a bond between two like atoms of a non-metal or metalloid to those atoms.", "The remaining notes are on the crystal's structure and ground state.", "The gap of a halide in r²SCAN+rVV10 is typically 25 to 35% too narrow, by our tests."], "values": {"mean_charges_e": {"Rb": 0.87, "Mg": 1.75, "Cl": -0.87}, "mean_basin_volumes_Å3": {"Rb": 27.4, "Mg": 5.4, "Cl": 31.7}}, "structure": {"cell": {"a": 4.964, "c": 25.958}, "sites": [["Rb", "2a", 0, 0, 0], ["Rb", "4e", 0, 0, 0.1826], ["Mg", "4e", 0, 0, 0.4026], ["Cl", "2b", 0, 0, 0.5], ["Cl", "4e", 0, 0, 0.3074], ["Cl", "8g", 0, 0.5, 0.0945]], "relaxed_in": "r²SCAN+rVV10", "starting_structure": "a calculated one, made by putting other elements into a structure from the Materials Project or the Crystallography Open Database and relaxing it with the learned potential PET-OMat"}, "ground_state": {"method": "r²SCAN+rVV10", "program": "our DFT code", "energy_above_hull_meV_per_atom": 0, "magnetic_order": "none"}, "run_times": {"this_property": ["Our DFT code, r²SCAN+rVV10 single point with Bader charges (12 atoms, 128 k-points): 15 s on 4 vCPUs (AMD EPYC)."]}}